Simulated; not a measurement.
{"formula": "SrMg3Sn2", "space_group": "C2/m", "property": "Bader charges", "method": {"name": "r²SCAN, with Bader's analysis of the density", "program": "our DFT code", "known_error": "In our tests on over 100 crystals, our DFT code's and VASP's mean charges of an element differed by 0.01 e in the median, and by about 0.3 e at most, in perchlorates, where our DFT code's match a calculation with all the electrons."}, "notes": ["Sites are numbered by element in the order of the structure's list, and are given only where an element's atoms differ by 0.05 e or more.", "A Bader charge is not an oxidation state: in a salt it's usually smaller, and in an alloy it also counts how the atoms share the space.", "Our own script averages the atoms' charges, and gives any maximum of the density on a bond between two like atoms of a non-metal or metalloid to those atoms.", "Electrons between the atoms, as in an electride, count as an atom's unless the density has a maximum there.", "The values leave out spin–orbit coupling."], "structure": {"cell": {"a": 18.898, "b": 4.605, "c": 11.585, "beta": 104.32}, "sites": [["Sr", "2a", 0, 0, 0], ["Sr", "4i", 0.1556, 0, 0.7052], ["Mg", "2d", 0, 0.5, 0.5], ["Mg", "4i", 0.0419, 0, 0.3497], ["Mg", "4i", 0.2116, 0, 0.3882], ["Mg", "4i", 0.324, 0, 0.0268], ["Mg", "4i", 0.3775, 0, 0.7891], ["Sn", "4i", 0.1974, 0, 0.134], ["Sn", "4i", 0.3562, 0, 0.5297], ["Sn", "4i", 0.4655, 0, 0.2098]], "relaxed_in": "r²SCAN", "starting_structure": "a calculated one from the Alexandria database"}, "values": {"mean_charges_e": {"Sr": 1.39, "Mg": 1.39, "Sn": -2.78}, "charges_of_unlike_sites_e": {"Mg1": 1.28, "Mg2": 1.3, "Mg3": 1.45, "Mg4": 1.43, "Mg5": 1.44, "Sn1": -2.85, "Sn2": -2.95, "Sn3": -2.54}, "mean_basin_volumes_Å3": {"Sr": 22.3, "Mg": 9.1, "Sn": 56.5}}, "ground_state": {"method": "r²SCAN", "program": "our DFT code", "energy_above_hull_meV_per_atom": 35, "magnetic_order": "none"}, "run_times": {"this_property": ["Our DFT code, r²SCAN single point with Bader charges (18 atoms, 225 k-points): 24 s on 16 vCPUs (AMD EPYC)."]}}